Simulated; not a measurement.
{"formula": "Y6NiPd2", "space_group": "P2_1/c", "property": "relaxed structure and formation energy", "method": {"name": "r²SCAN", "program": "dft", "known_error": "On alloys and other crystals with few anions or none in our tests, it missed measured formation enthalpies by 0.05 eV per atom and volumes by 1.5% on average. Its competing phases and elements may have used any of our builds. Put on one zero, their energies agreed within 0.13 meV per atom in nine of ten, but about one magnetic run in fifty ended in another state."}, "notes": ["A learned potential took the relaxation's first steps, and DFT finished it. No distortion of lower symmetry was looked for, except any that an order of spins or orbitals brings, so the crystal may be unstable against one.", "The hull is built from a list of measured and predicted phases of these elements, in the same method. Most of those were relaxed by a learned potential and then loosely by DFT, which in a few left the potential's cell as it was.", "In our tests the cohesive energies of 22 transition metals missed by 0.4 eV per atom on average, and a compound carries its elements' errors in proportion.", "The states at the Fermi level are averaged over about 0.1 eV.", "A label such as Y1 counts that element's sites, in the structure's order.", "The formation energy is relative to hcp Y (ferromagnetic in r²SCAN, unlike the real metal; the moments lower that metal by about 40 meV per Y atom), ferromagnetic fcc Ni and fcc Pd (ferromagnetic in r²SCAN, unlike the real metal; the moments lower that metal by about 10 meV per Pd atom).", "Our list of phases has no other structure of this formula, so none was compared."], "caution": "Some of these results are doubtful; see the notes after them.", "structure": {"cell": {"a": 6.576, "b": 7.208, "c": 11.857, "beta": 122.15}, "sites": [["Y", "4e", 0.1, 0.0387, 0.2518], ["Y", "4e", 0.2433, 0.6757, 0.0688], ["Y", "4e", 0.3989, 0.1813, 0.0657], ["Ni", "2a", 0, 0, 0], ["Pd", "4e", 0.3177, 0.1151, 0.76]], "relaxed_in": "r²SCAN", "before_relaxation": {"source": "a calculated one from the Alexandria database", "space_group": "P2_1/c", "cell": {"a": 6.587, "b": 7.262, "c": 11.92, "beta": 123.05}, "sites": [["Y", "4e", 0.103, 0.0349, 0.2527], ["Y", "4e", 0.2415, 0.6771, 0.0671], ["Y", "4e", 0.4036, 0.1824, 0.0653], ["Ni", "2a", 0, 0, 0], ["Pd", "4e", 0.3146, 0.1157, 0.7558]]}}, "values": {"formation_energy_eV_per_atom": -0.456, "energy_above_hull_meV_per_atom": 50, "cohesive_energy_eV_per_atom": 4.63, "band_gap_eV": 0.0, "states_at_fermi_level_per_eV_per_atom": 0.89, "unenhanced_sommerfeld_coefficient_mJ_per_K2_per_mol_of_atoms": 2.11, "density_g_per_cm3": 5.62, "volume_Å3_per_atom": 26.43, "magnetic_order": "ferromagnetic", "kind_of_order_is_decided_in_this_method": false, "net_moment_μB_per_formula_unit": 0.9, "dimensions_of_bonding": 3, "is_polar": false, "nearest_neighbours_Å": {"Y–Ni": 2.65, "Y–Pd": 2.85}, "neighbours": {"Y1": "1 Ni at 2.71 Å, 2 Pd at 2.85 and 2.90 Å and 10 Y at 3.69 to 3.83 Å", "Y2": "1 Ni at 2.70 Å, 3 Pd (1 at 2.91, 1 at 2.93 and 1 at 3.70 Å) and 10 Y at 3.62 to 3.83 Å", "Y3": "1 Ni at 2.65 Å, 3 Pd (1 at 2.86, 1 at 3.01 and 1 at 3.41 Å) and 10 Y at 3.62 to 3.82 Å", "Ni": "6 Y (2 at 2.65, 2 at 2.70 and 2 at 2.71 Å) [octahedron]", "Pd": "8 Y (6 at 2.85 to 3.01 and 2 at 3.41 to 3.70 Å)"}, "shortest_distances_of_other_pairs_Å": {"Ni–Pd": 3.84}, "lowest_mixture_of_other_formulas": [{"formula": "Y3Pd", "space_group": "Pnma", "share_of_atoms": 0.667, "formation_energy_eV_per_atom": -0.481, "structure_is_from": "the Materials Project"}, {"formula": "YNi", "space_group": "Pnma", "share_of_atoms": 0.222, "formation_energy_eV_per_atom": -0.374, "structure_is_from": "the Materials Project"}, {"formula": "YPd", "space_group": "Cmcm", "share_of_atoms": 0.111, "formation_energy_eV_per_atom": -0.921, "structure_is_from": "the Materials Project"}], "energy_above_that_mixture_meV_per_atom": 50}, "notes_on_the_results": {"notes": ["The magnetic order is undecided, since a rougher run with opposed spins, which are slight within the atomic spheres, ended near or below parallel spins and wasn't followed up. DFT often gives a metal weak moments that the real one lacks, so this one's may not be real."]}, "run_times": {"relaxation_and_ground_state": ["The learned potential PET-OMat, first guess at the structure, which DFT may not use (18 atoms): 8 s on 4 vCPUs (Intel Xeon).", "r²SCAN single point (18 atoms, 24 k-points, spin-polarised): 73 s on 4 vCPUs (Intel Xeon).", "r²SCAN single point, 13 runs (18 atoms): from 12 s (96 k-points, light settings) to 6.3 min (96 k-points, spin-polarised, light settings) on 16 vCPUs (Intel Xeon), summing to 19 min.", "r²SCAN relaxation, 2 runs (18 atoms, 90 k-points): 28 s (5 steps) and 5.4 min (spin-polarised, 6 steps) on 16 vCPUs (Intel Xeon).", "r²SCAN single point with band energies (18 atoms, 200 k-points, bands at 158 k-points, spin-polarised): 2.6 min on 16 vCPUs (Intel Xeon).", "Together these used 7.4 vCPU-hours."]}}